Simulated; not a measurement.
{"formula": "Sr2GaSbO6", "space_group": "I4/m", "property": "pair of antisites", "of": {"defect": "Ga and Sb on each other's sites", "charge": 0}, "method": {"name": "r²SCAN supercell, relaxed in a fixed cell", "program": "dft", "known_error": "It wasn't checked against measurement; in our tests larger cells changed it by up to 0.52 eV, and may change it by more where the two atoms aren't neighbours or leave their sites."}, "notes": ["Two nearby atoms of unlike elements, from among Ga, Sb and Sr, were exchanged in a supercell of 80 atoms that repeats every 11.1 Å, and all atoms were relaxed in the fixed cell.", "Only the neutral defect was calculated, though in a crystal with a gap a charged one may cost less.", "The values leave out spin–orbit coupling.", "The remaining notes are on the crystal's structure and ground state.", "The gap in r²SCAN is typically 20 to 30% too narrow, by our tests."], "values": {"energy_to_exchange_two_nearby_atoms_eV": 1.09}, "structure": {"cell": {"a": 5.535, "c": 7.961}, "sites": [["Sr", "4d", 0, 0.5, 0.25], ["Ga", "2a", 0, 0, 0], ["Sb", "2b", 0, 0, 0.5], ["O", "4e", 0, 0, 0.2513], ["O", "8h", 0.2151, 0.2847, 0]], "relaxed_in": "r²SCAN", "starting_structure": "a calculated one from the Materials Project"}, "ground_state": {"method": "r²SCAN", "program": "dft", "energy_above_hull_meV_per_atom": 0, "magnetic_order": "none"}, "notes_on_the_results": {"notes": ["The cheapest pair is Ga–Sb (3.98 Å), whose exchange takes 1.09 eV.", "The mean distance to the atoms that were nearest to each site goes from 1.98 to 1.97 Å with Sb on Ga's site (6 O) and from 1.98 to 2.00 Å with Ga on Sb's site (6 O, which end at 1.95 to 2.13 Å).", "The crystal's gap in r²SCAN is 2.25 eV, and the swap leaves no level deep in it, and no free electrons or holes. Its filled levels lie up to about 0.1 eV above the valence band.", "A learned potential (PET-OMat) finds the crystal itself ready to distort, which may be its own error, so DFT started from the undistorted crystal. Other minima weren't looked for, and one may be lower. Also relaxed: Ga–Sb (3.91 Å), 0.09 eV higher; Ga–Sr (3.41 Å), 4.13 eV higher; Sb–Sr (3.41 Å), 5.79 eV higher."]}, "run_times": {"this_property": ["The learned potential PET-OMat, relaxations of a supercell with an antisite pair (80 atoms, 4 defect positions): 70 s on 16 vCPUs (AMD EPYC).", "r²SCAN relaxation in a fixed cell, 5 runs (80 atoms, 2×2×2 k-mesh): from 20 s (5 steps) to 68 s (10 steps) on 16 vCPUs (AMD EPYC), summing to 3.3 min.", "r²SCAN single point, 10 runs (80 atoms): from 15 s to 49 s (both of those: 2×2×2 k-mesh, spin-polarised) on 16 vCPUs (AMD EPYC), summing to 5.1 min.", "r²SCAN single point, 2 runs (10 atoms): 7 s (4×4×4 k-mesh) and 8 s (128 k-points) on 4 vCPUs (Intel Xeon).", "Together these used 2.6 vCPU-hours.", "Its runs, timed or not, include those on the perfect crystal."]}}